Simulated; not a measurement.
{"title": "The residual resistivity of CoSi (B20) with Co on sites of Si, 12.0 for each 100 of all its sites, which is 24% of its Si sites: a null result", "composition, at.%": {"Co": 62.0, "Si": 38.0}, "the perfect crystal": "CoSi (B20), P2_13 (198)", "series": ["The residual resistivity of CoSi (B20) with Co on sites of Si", "The residual resistivity of CoSi (B20) with defects, about 12 for each 100 of all the crystal's sites", "The residual resistivity of silicides with the other element on sites of Si, about 12 for each 100 of all the crystal's sites"], "method": "The Kubo–Greenwood formula, summed by our own script on the levels and velocities of plane-wave PAW DFT in VASP 6.6.1, in PBEsol, r²SCAN and LDA, all on structures that PBEsol relaxed at 400 eV on 2×2×2 k-points. Each method has one self-consistent run on each cell, on 8 other inequivalent k-points, at 400 eV, with a Gaussian smearing of 0.1 eV and the PBE PAW datasets Si and Co. The moments are collinear and began parallel, but were free to turn over, and no other magnetic order was tried. Each spin's resistivity is fitted alone, and the two are combined in parallel, as if no spin flipped. PBEsol comes first, since r²SCAN tends to overestimate metals' moments. The perfect crystal was run without spin. A periodic cell conducts perfectly by itself, so each one's conductivity, as a mean over directions, was summed with an added scattering rate η of 0.1 to 0.5 eV (a Lorentzian's half width), and fitted to 1/(ρ + aη) + cη. The result is the cells' mean ρ, and the extrapolation is our own. The atoms are at rest, so it leaves out phonons, as well as grain boundaries, surfaces, spin–orbit coupling and localisation beyond the cell.", "structures found by": "Three supercells of different shapes each had 96 Co and 96 Si sites. In each, 23 random Si atoms were replaced by Co. Each cell was shaken and relaxed on the learned potential PET-MAD, and PBEsol then relaxed its atoms and its cell. The disorder is frozen in, and wasn't annealed. We didn't calculate whether the crystal would hold so much, or would hold it in this form, so a real film may instead have other defects, clusters or a second phase.", "our tests": "We compared about 680 of our results with about 3 defects for each 100 sites, in PBEsol, with the dilute limit by another method and program, which they needn't match exactly. In hosts with ample carriers, about 530 defects with no spin gave a median of 0.99 times that limit, with four fifths between 0.78 and 1.22 times, and all between 0.3 and 2.5. Another 70 weak scatterers, whose limit is under 5 µΩ·cm, gave 0.8 to 2.3 times, and 34 that were run with spin 0.2 to 1.9. In semimetals and other hosts with few carriers, 46 gave 0.1 to 3.3 times. That leaves out the cases that we call unresolved and ten whose guests lay in another place, and no larger amount was compared. The functionals share these errors, so their spread is no bound on them.", "lab check": "This method narrowly passed its lab check on crystals. r²SCAN (or PBEsol, for three with moments) was off by a factor of 1.32 on average, where our limit for passing is 1.35, against the measured residual resistivities of 21 crystals with 2 to 26% of vacancies or solutes. It gave 0.6 to 1.3 times the measured value, but 3.5 times for one nitride whose perfect crystal is unstable. It put in the right order all ten pairs that differ only in amount, and whose measured values differ by over 20%. None had interstitials or exchanged atoms, and none was of NiAl, TiN, Ru, Mo, Rh or Ir.", "results": {"PBEsol": {"the residual resistivity, in µΩ·cm": null, "what the fit gave, which isn't to be taken as the resistivity, µΩ·cm": 150, "the same for the perfect crystal, which should give zero, µΩ·cm": 312.2, "states at the Fermi level, per eV and atom": 0.86, "the perfect crystal's states there": 0.16, "mean and largest size of an atom's moment, μB": [0.34, 1.63], "each cell's net moment and the sum of its atoms' moments' sizes, μB": [[64.0, 65.6], [66.2, 68.1], [62.8, 64.6]]}, "r²SCAN": {"the residual resistivity, in µΩ·cm": null, "what the fit gave, which isn't to be taken as the resistivity, µΩ·cm": 167, "the same for the perfect crystal, which should give zero, µΩ·cm": 372.5, "states at the Fermi level, per eV and atom": 0.55, "the perfect crystal's states there": 0.15, "mean and largest size of an atom's moment, μB": [0.64, 1.99], "each cell's net moment and the sum of its atoms' moments' sizes, μB": [[122.2, 125.4], [119.3, 122.3], [119.8, 122.8]]}, "LDA": {"the residual resistivity, in µΩ·cm": null, "what the fit gave, which isn't to be taken as the resistivity, µΩ·cm": 150, "the same for the perfect crystal, which should give zero, µΩ·cm": 290.7, "states at the Fermi level, per eV and atom": 0.92, "the perfect crystal's states there": 0.17, "mean and largest size of an atom's moment, μB": [0.27, 1.48], "each cell's net moment and the sum of its atoms' moments' sizes, μB": [[50.3, 51.3], [53.7, 54.8], [48.2, 49.4]]}}, "the relaxed cells, in PBEsol": {"density, g/cm³": 7.42, "the perfect crystal's density, g/cm³": 6.85, "swelling over the perfect crystal with as many sites, % by volume (unsure by 0.5 points or more)": 0.2, "the largest principal strain of any cell against the perfect crystal, at equal volumes, % (unsure by up to 2 points)": 0.8, "rms move of the atoms from their sites, Å": 0.1, "shortest and typical distance from an atom of the first element to the nearest of the second, Å": {"Si–Si": [2.63, 2.69], "Si–Co": [2.21, 2.27], "Co–Co": [2.27, 2.39]}}, "the first cell": {"vectors, Å": [[-0.006, -8.712, -8.716], [0.018, -8.836, 8.84], [-13.155, 0.009, -0.019]], "atoms, Å": [["Si", -5.04, -9.5, 3.75], ["Si", -5.82, -12.44, 1.57], ["Si", -8.07, -11.58, 2.9], ["Si", -8.06, -7.21, -1.45], ["Si", -7.18, -5.89, -3.83], ["Si", -5.07, -5.11, 3.69], ["Si", -5.93, -8.08, 1.53], ["Si", -8.08, -7.2, 2.89], ["Si", -5.1, -13.89, -0.65], ["Si", -5.93, -8.23, 5.87], ["Si", -8.11, -15.99, -1.41], ["Si", -7.31, -5.9, 5.09], ["Si", -5.07, -0.69, -0.69], ["Si", -5.84, -3.7, -2.97], ["Si", -8.02, -2.76, -1.64], ["Si", -4.99, -9.52, -5.04], ["Si", -5.91, -3.76, 1.43], ["Si", -8.15, -2.88, 2.85], ["Si", -7.23, -1.44, 0.67], ["Si", -5.14, -9.52, -0.66], ["Si", -5.9, -12.51, -2.84], ["Si", -8.07, -11.63, -1.38], ["Si", -7.21, -10.21, -3.63], ["Si", -5.9, -8.0, -7.2], ["Si", -7.29, -14.68, 0.78], ["Si", -0.59, -9.59, 3.73], ["Si", -2.88, -10.41, 0.84], ["Si", -0.71, -5.1, -0.65], ["Si", -3.74, -7.32, -1.51], ["Si", -2.85, -5.95, -3.66], ["Si", -0.74, -5.09, 3.7], ["Si", -1.61, -8.1, 1.6], ["Si", -2.97, -5.9, 0.76], ["Si", -1.42, -8.13, 6.03], ["Si", -3.72, -7.36, 7.32], ["Si", -2.95, -6.05, 5.06], ["Si", -0.61, -9.45, 8.16], ["Si", -3.64, -2.96, -1.5], ["Si", -2.81, -10.39, 5.19], ["Si", -0.67, -9.42, -4.96], ["Si", -2.85, -1.61, 0.82], ["Si", -0.71, -9.31, -0.71], ["Si", -1.47, -12.5, -2.73], ["Si", -3.68, -11.7, -1.47], ["Si", -2.84, -10.28, -3.63], ["Si", -0.58, -13.73, 3.77], ["Si", -1.55, -8.04, -7.18], ["Si", -2.79, -14.61, 0.81], ["Si", -9.4, -9.47, 3.83], ["Si", -11.62, -10.32, 0.88], ["Si", -9.39, -5.02, -0.56], ["Si", -11.56, -5.98, -3.5], ["Si", -9.54, -5.02, 3.67], ["Si", -10.3, -8.06, 1.58], ["Si", -12.5, -7.28, 2.94], ["Si", -11.68, -5.86, 0.69], ["Si", -9.6, -13.79, -0.5], ["Si", -10.36, -8.05, 5.99], ["Si", -11.72, -5.95, 5.16], ["Si", -9.44, -9.49, 8.15], ["Si", -10.2, -3.67, -2.86], ["Si", -12.48, -2.87, -1.53], ["Si", -11.63, -10.33, 5.1], ["Si", -9.42, -9.32, -4.98], ["Si", -12.45, -2.93, 2.84], ["Si", -11.59, -1.55, 0.73], ["Si", -9.46, -9.4, -0.64], ["Si", -10.27, -12.4, -2.82], ["Si", -12.5, -11.6, -1.45], ["Si", -11.57, -10.12, -3.58], ["Si", -9.38, -13.86, 3.7], ["Si", -10.23, -7.95, -7.2], ["Si", -12.39, -7.18, -5.91], ["Co", -8.14, -12.53, 0.7], ["Co", -7.24, -9.34, 2.88], ["Co", -5.04, -10.27, 1.59], ["Co", -5.9, -11.64, 3.75], ["Co", -7.25, -10.33, 0.72], ["Co", -8.11, -8.08, -3.64], ["Co", -7.25, -4.92, -1.69], ["Co", -5.01, -5.94, -2.88], ["Co", -5.92, -7.33, -0.65], ["Co", -5.15, -5.1, -0.65], ["Co", -5.88, -8.16, -2.83], ["Co", -8.16, -8.1, 0.7], ["Co", -7.27, -5.0, 2.85], ["Co", -5.1, -5.96, 1.56], ["Co", -6.01, -7.23, 3.81], ["Co", -7.25, -5.82, 0.55], ["Co", -8.18, -8.07, 5.08], ["Co", -7.26, -13.78, -1.48], ["Co", -5.06, -6.06, 5.96], ["Co", -5.95, -16.01, -0.55], ["Co", -8.08, -12.58, 5.03], ["Co", -7.21, -9.41, 7.31], ["Co", -4.93, -10.41, 6.04], ["Co", -5.94, -2.8, -0.7], ["Co", -7.2, -10.29, 5.08], ["Co", -8.09, -3.56, 0.59], ["Co", -7.19, -9.38, -5.83], ["Co", -5.09, -1.55, 1.5], ["Co", -6.0, -11.61, -4.97], ["Co", -8.15, -12.48, -3.7], ["Co", -7.29, -9.43, -1.46], ["Co", -4.99, -10.41, -2.8], ["Co", -5.9, -11.69, -0.64], ["Co", -8.11, -16.89, 0.72], ["Co", -7.18, -13.71, 2.84], ["Co", -5.08, -14.69, 1.55], ["Co", -5.81, -7.3, -4.99], ["Co", -4.97, -13.86, 3.75], ["Co", -8.01, -7.13, -5.85], ["Co", -3.76, -12.58, 0.6], ["Co", -2.78, -9.51, 2.97], ["Co", -0.69, -10.27, 1.52], ["Co", -1.54, -11.64, 3.88], ["Co", -1.52, -12.51, 1.62], ["Co", -3.68, -11.77, 2.88], ["Co", -3.68, -8.15, -3.72], ["Co", -2.87, -5.13, -1.48], ["Co", -0.63, -5.84, -2.9], ["Co", -1.65, -7.2, -0.49], ["Co", -1.49, -8.04, -2.74], ["Co", -3.77, -8.22, 0.64], ["Co", -2.9, -5.15, 2.93], ["Co", -0.67, -6.01, 1.6], ["Co", -1.54, -7.35, 3.83], ["Co", -3.77, -7.35, 2.91], ["Co", -3.7, -8.26, 5.15], ["Co", -2.85, -13.88, -1.5], ["Co", -0.75, -5.95, 5.88], ["Co", -1.62, -16.05, -0.48], ["Co", -0.63, -13.88, -0.52], ["Co", -3.63, -3.75, -3.7], ["Co", -2.78, -9.49, 7.32], ["Co", -0.57, -10.35, 6.01], ["Co", -1.49, -2.77, -0.59], ["Co", -1.47, -3.72, -2.77], ["Co", -3.77, -3.73, 0.64], ["Co", -2.76, -9.36, -5.82], ["Co", -0.59, -10.24, -7.13], ["Co", -1.49, -11.58, -4.87], ["Co", -1.6, -3.72, 1.63], ["Co", -3.67, -2.89, 2.87], ["Co", -3.72, -12.56, -3.65], ["Co", -2.9, -9.5, -1.45], ["Co", -0.59, -10.32, -2.77], ["Co", -1.53, -11.55, -0.59], ["Co", -3.75, -8.11, -8.09], ["Co", -2.72, -13.88, 3.04], ["Co", -0.65, -14.78, 1.72], ["Co", -1.45, -7.17, -4.98], ["Co", -3.7, -7.13, -5.87], ["Co", -12.55, -12.39, 0.66], ["Co", -11.54, -9.37, 2.94], ["Co", -9.43, -10.24, 1.64], ["Co", -10.26, -11.63, 3.85], ["Co", -10.42, -12.49, 1.62], ["Co", -12.48, -11.69, 2.87], ["Co", -12.52, -8.07, -3.8], ["Co", -11.53, -4.96, -1.49], ["Co", -9.32, -5.86, -2.83], ["Co", -10.29, -7.17, -0.53], ["Co", -10.37, -8.05, -2.72], ["Co", -12.52, -7.25, -1.54], ["Co", -12.51, -8.13, 0.73], ["Co", -11.68, -5.11, 2.9], ["Co", -9.44, -5.97, 1.6], ["Co", -10.34, -7.2, 3.83], ["Co", -12.52, -8.18, 5.06], ["Co", -11.6, -13.65, -1.53], ["Co", -9.44, -14.64, -2.7], ["Co", -10.29, -16.04, -0.54], ["Co", -12.52, -15.86, -1.34], ["Co", -12.37, -3.74, -3.7], ["Co", -11.59, -9.47, 7.3], ["Co", -9.43, -10.3, 6.0], ["Co", -10.27, -2.79, -0.68], ["Co", -12.55, -3.72, 0.62], ["Co", -11.55, -9.33, -5.89], ["Co", -9.38, -10.18, -7.17], ["Co", -10.35, -11.48, -4.92], ["Co", -10.29, -3.72, 1.54], ["Co", -12.51, -12.47, -3.7], ["Co", -11.64, -9.46, -1.34], ["Co", -9.36, -10.32, -2.76], ["Co", -10.3, -11.54, -0.58], ["Co", -12.47, -8.09, -8.04], ["Co", -11.56, -13.89, 3.07], ["Co", -9.42, -14.68, 1.61], ["Co", -10.27, -7.14, -4.98], ["Co", -11.7, -14.57, 0.68]]}, "notes_on_the_results": {"doubts": ["This method couldn't resolve the resistivity, so none is given. The perfect crystal should give zero, but on average over the functionals it gives over half as much as these cells, as the fit can take low transitions between a crystal's own bands for scattering."]}, "run_times": ["relaxations with the learned potential PET-MAD, and not DFT, 4 runs (192 atoms): 34 to 56 s each on 4 vCPUs (AMD EPYC).", "PBEsol test for moments, in VASP, 4 runs (192 atoms): 1,492 to 3,401 s each on 32 vCPUs (AMD EPYC).", "PBEsol relaxation, in VASP, 4 runs (192 atoms): 1,229 to 8,911 s each on 32 vCPUs (AMD EPYC).", "r²SCAN single point with optical matrix elements, in VASP, 6 runs (192 atoms): 1,811 to 10,588 s each on 32 vCPUs (AMD EPYC, Intel Xeon).", "PBEsol single point with optical matrix elements, in VASP, 6 runs (192 atoms): 1,399 to 19,251 s each on 32 vCPUs (AMD EPYC, Intel Xeon).", "LDA single point with optical matrix elements, in VASP, 6 runs (192 atoms): 865 to 9,567 s each on 32 vCPUs (AMD EPYC, Intel Xeon)."]}